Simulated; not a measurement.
{"formula": "BiCuTeO6", "space_group": "Pc", "property": "band gap", "method": {"name": "HSE06, without phonons or spin–orbit coupling", "program": "dft", "known_error": "In our tests on nine magnetic oxides of copper, HSE06's gap was always wider than the measured one, by 1.4 eV on average."}, "notes": ["Whether the gap is direct is judged in the zone of the magnetic cell, which is twice as large as the crystal's primitive cell and folds its bands.", "Spin–orbit coupling, which is left out, may narrow or close this gap.", "In our tests on 266 insulators with bismuth, it took 0.45 eV off the gap in the median, and up to 1.7.", "HSE06 with spin–orbit coupling isn't set up here for magnets.", "The remaining notes are on the crystal's structure and ground state.", "r²SCAN binds monovalent Cu in oxides too weakly against divalent Cu and the metal, by about 0.1 eV for each Cu atom in our test against measurement. So it makes Cu₂O unstable against CuO and Cu, though the real one is stable.", "Without a U, r²SCAN can turn an insulating oxide or halide with moments into a metal.", "r²SCAN can give a metal moments that are too large, or that the real one lacks, and can choose the wrong order."], "values": {"band_gap_eV": 0.43, "gap_type": "indirect", "least_direct_gap_eV": 0.62, "band_gap_with_spin_orbit_eV": null, "sizes_of_the_largest_moments_within_atomic_spheres_μB": {"Cu": 0.78, "O": 0.14, "Bi": 0.11}}, "structure": {"cell": {"a": 4.823, "b": 4.824, "c": 10.575, "beta": 114.39}, "sites": [["Bi", "2a", 0, 0.2235, 0], ["Cu", "2a", 0.342, 0.2692, 0.3327], ["Te", "2a", 0.6585, 0.2712, 0.6655], ["O", "2a", 0.3272, 0.1029, 0.5012], ["O", "2a", 0.3728, 0.4473, 0.1739], ["O", "2a", 0.5987, 0.0654, 0.8116], ["O", "2a", 0.6883, 0.4628, 0.5114], ["O", "2a", 0.94, 0.0098, 0.1675], ["O", "2a", 0.9894, 0.4625, 0.8138]], "relaxed_in": "r²SCAN", "starting_structure": "a calculated one from the Alexandria database"}, "ground_state": {"method": "r²SCAN", "program": "dft", "energy_above_hull_meV_per_atom": 99, "band_gap_eV": 0.0, "band_gap_with_spin_orbit_eV": 0.0, "magnetic_order": "antiferromagnetic"}, "notes_on_the_results": {"notes": ["The remaining notes are on the crystal's structure and ground state.", "The crystal's relaxation began in space group P4_2nm with 18 atoms in the primitive cell, and didn't keep that symmetry."]}, "run_times": {"this_property": ["HSE06 single point with band energies, 5 runs (36 atoms, 45 k-points, spin-polarised): from 3.2 min (bands at 14 k-points) to 8.1 min (bands at 11 k-points) on 32 vCPUs, summing to 26 min.", "PBEsol+U single point, 2 runs (36 atoms, 6 k-points, spin-polarised): 17 to 19 s each on 4 vCPUs (AMD EPYC).", "PBEsol+U search for the lowest filling of the orbitals (36 atoms, 6 k-points, spin-polarised, light settings): 60 s on 4 vCPUs (AMD EPYC).", "Together these used 14 vCPU-hours."]}}